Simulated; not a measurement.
{"formula": "BaCaBr4", "space_group": "P2/c", "property": "electric field gradients and quadrupole couplings", "method": {"name": "r²SCAN+rVV10", "program": "dft", "known_error": "In our tests on 74 crystals, 83 quadrupole couplings of various elements lay typically 10% from the measured ones, and within 25% four times in five, though small ones can be far off."}, "notes": ["The gradients are for atoms at rest. Vzz is the tensor's principal value of largest size. A coupling is the size of eQVzz/h, for the isotope's tabulated quadrupole moment Q (Stone, IAEA, INDC(NDS)-0833, 2021). A site's number counts its element's sites in the structure's order.", "The remaining notes are on the crystal's structure and ground state.", "The gap of a halide in r²SCAN+rVV10 is typically 25 to 35% too narrow, by our tests."], "caution": "Some of these results are doubtful; see the notes after them.", "values": {"sites": {"Ba": {"Vzz_1e21_V_per_m2": -3.29, "asymmetry": 0.61, "isotope": "137Ba", "quadrupole_coupling_size_MHz": 18.8, "highest_NQR_line_MHz": 9.96}, "Ca": {"Vzz_1e21_V_per_m2": -1.12, "asymmetry": 0.99, "isotope": "43Ca", "quadrupole_coupling_size_MHz": 1.1, "highest_NQR_line_MHz": 0.211}, "Br1": {"Vzz_1e21_V_per_m2": 6.58, "asymmetry": 0.83, "Vzz_axis": "at 23° to its shortest bond (to Ca)", "isotope": "79Br", "quadrupole_coupling_size_MHz": 49.1, "highest_NQR_line_MHz": 27.2}, "Br2": {"Vzz_1e21_V_per_m2": 2.92, "asymmetry": 0.97, "Vzz_axis": "at 30° to its shortest bond (to Ca)", "isotope": "79Br", "quadrupole_coupling_size_MHz": 21.8, "highest_NQR_line_MHz": 12.5}}}, "structure": {"cell": {"a": 7.335, "b": 7.593, "c": 7.608, "beta": 100.41}, "sites": [["Ba", "2e", 0, 0.2311, 0.25], ["Ca", "2f", 0.5, 0.6703, 0.25], ["Br", "4g", 0.2549, 0.0631, 0.5971], ["Br", "4g", 0.2538, 0.4404, 0.9904]], "relaxed_in": "r²SCAN+rVV10", "starting_structure": "a calculated one from the Alexandria database"}, "ground_state": {"method": "r²SCAN+rVV10", "program": "dft", "energy_above_hull_meV_per_atom": 27, "magnetic_order": "none"}, "notes_on_the_results": {"notes": ["By Löwdin's projections, Br1's p orbital along the axis of Vzz holds 1.79 electrons, and the two across it 1.85 each on average; Br2's p orbital along the axis of Vzz holds 1.81 electrons, and the two across it 1.84 each on average. These counts move charge from anions to cations, so they compare only between sites with like neighbours, and to about 0.03 electron. In our tests an imbalance of under 0.2 electron followed the gradient poorly.", "Where the asymmetry is near 1, Vzz's sign and axis say little."]}, "run_times": {"this_property": ["r²SCAN+rVV10 single point with electric field gradients (12 atoms, 90 k-points): 12 s on 16 vCPUs (AMD EPYC).", "r²SCAN+rVV10 single point (12 atoms, 90 k-points): 11 s on 16 vCPUs (AMD EPYC).", "Together these used 6.1 vCPU-minutes."]}}